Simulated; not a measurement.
{"formula": "LaHfIr2Zn", "space_group": "I-4m2", "property": "relaxed structure and formation energy", "method": {"name": "r²SCAN", "program": "our DFT code", "known_error": "On alloys and other crystals with few anions or none in our tests, it missed measured formation enthalpies by 0.05 eV per atom and volumes by 1.5% on average. Its competing phases and elements may have used any of our builds. Put on one zero, their energies agreed within 0.13 meV per atom in nine of ten, but about one magnetic run in fifty ended in another state."}, "notes": ["A learned potential took the relaxation's first steps, and DFT finished it. No distortion of lower symmetry was looked for, except any that an order of spins or orbitals brings, so the crystal may be unstable against one.", "The values with spin–orbit coupling rest on a further run, with no atom moved. All the others leave it out. In our tests on six compounds, our DFT code and VASP differed by 0.01 eV per atom on average in the coupling's effect on the formation energy.", "The hull is built from a list of measured and predicted phases of these elements, in the same method. Most of those were relaxed by a learned potential and then loosely by DFT, which in a few left the potential's cell as it was.", "In our tests the cohesive energies of 22 transition metals missed by 0.4 eV per atom on average, and a compound carries its elements' errors in proportion.", "The states at the Fermi level are averaged over about 0.1 eV.", "The formation energy is relative to double hcp La, hcp Hf, fcc Ir and hcp Zn.", "Our list of phases has no other structure of this formula, so none was compared."], "structure": {"cell": {"a": 4.127, "c": 11.935}, "sites": [["La", "2a", 0, 0, 0], ["Hf", "2c", 0, 0.5, 0.25], ["Ir", "4e", 0, 0, 0.3895], ["Zn", "2d", 0, 0.5, 0.75]], "relaxed_in": "r²SCAN", "before_relaxation": {"source": "a calculated one from the Alexandria database", "space_group": "I-4m2", "cell": {"a": 4.153, "c": 11.983}, "sites": [["La", "2a", 0, 0, 0], ["Hf", "2c", 0, 0.5, 0.25], ["Ir", "4e", 0, 0, 0.3896], ["Zn", "2d", 0, 0.5, 0.75]]}}, "values": {"formation_energy_eV_per_atom": -0.762, "energy_above_hull_meV_per_atom": 68, "cohesive_energy_eV_per_atom": 5.96, "band_gap_eV": 0.0, "states_at_fermi_level_per_eV_per_atom": 0.49, "unenhanced_sommerfeld_coefficient_mJ_per_K2_per_mol_of_atoms": 1.16, "density_g_per_cm3": 12.53, "volume_Å3_per_atom": 20.33, "magnetic_order": "none", "formation_energy_with_spin_orbit_eV_per_atom": -0.75, "band_gap_with_spin_orbit_eV": 0.0, "states_at_fermi_level_with_spin_orbit_per_eV_per_atom": 0.51, "dimensions_of_bonding": 3, "is_polar": false, "nearest_neighbours_Å": {"Ir–Ir": 2.64, "Hf–Ir": 2.65, "Ir–Zn": 2.65, "La–Ir": 3.2}, "neighbours": {"La": "8 Ir at 3.20 Å, 4 Hf at 3.63 Å and 4 Zn at 3.63 Å", "Hf": "4 Ir at 2.65 Å, 4 Zn at 2.92 Å and 4 La at 3.63 Å", "Ir": "1 Ir at 2.64 Å, 2 Hf at 2.65 Å, 2 Zn at 2.65 Å and 4 La at 3.20 Å", "Zn": "4 Ir at 2.65 Å, 4 Hf at 2.92 Å and 4 La at 3.63 Å"}, "lowest_mixture_of_other_formulas": [{"formula": "LaIrZn", "space_group": "Pnma", "share_of_atoms": 0.6, "formation_energy_eV_per_atom": -0.681, "structure_is_by_analogy": true}, {"formula": "HfIr", "space_group": "Cmcm", "share_of_atoms": 0.4, "formation_energy_eV_per_atom": -1.053, "structure_is_by_analogy": true}], "energy_above_that_mixture_meV_per_atom": 68}, "notes_on_the_results": {"notes": ["No lower state came from starting with parallel spins."]}, "run_times": {"relaxation_and_ground_state": ["The learned potential PET-MAD, first guess at the structure, which DFT may not use (5 atoms): 11 s on 4 vCPUs (AMD EPYC).", "Our DFT code, r²SCAN single point, 5 runs (5 atoms): from 9 s (288 k-points, spin-polarised, light settings) to 14 s (100 k-points, spin-polarised) on 4 vCPUs, summing to 58 s.", "Our DFT code, r²SCAN relaxation (5 atoms, 400 k-points, 5 steps): 22 s on 4 vCPUs (Intel Xeon).", "Our DFT code, r²SCAN single point with band energies (5 atoms, 512 k-points, bands at 187 k-points): 25 s on 4 vCPUs (Intel Xeon).", "Our DFT code, r²SCAN single point with density of states (5 atoms, 243 k-points, 1,944-point k-mesh for the density of states): 17 s on 4 vCPUs (AMD EPYC).", "Our DFT code, r²SCAN+SOC single point with density of states (5 atoms, 243 k-points, 1,944-point k-mesh for the density of states): 18 s on 16 vCPUs (AMD EPYC).", "Together these used 14 vCPU-minutes."]}}